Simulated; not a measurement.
{"material": "amorphous SiO₂/largely crystalline HfO₂ with an oxide layer of 50% Ti and 50% U", "family": "dipole layers between amorphous silica and largely crystalline hafnia", "design": {"dopant": "U", "codopant": "Ti", "share": 50}, "added_cations_1e14_per_cm2": {"Ti": 3.63, "U": 3.63}, "method": "Learned potentials made this structure. NEP89 quenched the two films, and PET-MAD relaxed them, and then, with every mass set to 25 u, melted the middle of the stack at 5000 K, held it at 3200 K for 4.5 ps, cooled it to 1400 K in 9 ps and then to 100 K, and relaxed it. r²SCAN at 500 eV (PAW, Γ point, dipole correction) then relaxed it for up to 12 steps, towards 0.12 eV/Å. Atoms tagged 0 stayed where the potentials put them, and those tagged 2 moved as one body. The undoped stacks' and crystalline oxides' values were calculated beforehand in the DFT code, with the same PAW files. A threshold shift is the vacuum step of a blank, which is the same stack with a layer of HfO₂, less this stack's.", "check_against_measurements": "This method missed its check: for six elements, differences between mean shifts were 0.32 V off, where 0.25 was allowed and predicting no change gives 0.44. That supports a large change's direction, and not its size. The other quantities are unchecked. Measured with Ti alone, in other stacks: about +0.25 V for 1 nm of its oxide (Maeng et al., Applied Physics Letters 96, 082905, 2010). No measured shift was compared for U.", "limits": "There is no silicon channel, gate metal or fixed charge, and the layer was put at the interface by hand. The potentials have no explicit long-range electrostatics. PET-MAD's energies favour large dipoles more than r²SCAN's do, so it probably exaggerates differences between layers. The slab's free faces can set its gap. The melt's height is fixed by an assumed volume for each oxide, which the added thickness mostly repeats.", "note": "This is one small glass. Its step scatters from glass to glass by 0.6 to 1.2 V, depending on the layer, so only the mean of many is a prediction. A state's shares are as the DFT code divides it among the atoms, and another division would give other shares.", "zero_of_the_shifts": "The blank only adds HfO₂ to HfO₂, which should shift nothing, yet its vacuum step lies 0.26 ± 0.05 V from that of the stack with no layer, for an unknown cause. So the zero of these shifts is unsure by about that much, and those from the blank were mostly more negative than the measured ones. This layer's mean shift is negative from the blank and positive from the stack with no layer, so the calculation doesn't show which way it moves a threshold.", "threshold_shift_of_all_cells_V": {"mean": -0.193, "standard_error": 0.068, "cells": 116, "mean_from_the_stack_with_no_layer": 0.072}, "r2SCAN": {"vacuum_step_hafnia_less_silica_eV": -1.002, "slab_gap_eV": 1.297, "highest_filled_state_shares": {"O": 0.94, "Si": 0.0, "Hf": 0.06, "U": 0.0, "Ti": 0.0}, "lowest_empty_state_shares": {"O": 0.09, "Si": 0.0, "Hf": 0.0, "U": 0.9, "Ti": 0.0}, "threshold_shift_V": -0.673, "largest_force_left_eV_per_angstrom": 0.116, "dopants": {"Ti": {"effective_coordination_number": 4.31, "oxygen_bond_angstrom": 1.862, "share_of_its_oxygens_on_Si": 0.24, "share_of_its_oxygens_on_Hf": 0.76}, "U": {"effective_coordination_number": 5.14, "oxygen_bond_angstrom": 2.044, "share_of_its_oxygens_on_Si": 0.1, "share_of_its_oxygens_on_Hf": 0.81}}, "Si_O_Si_bridges": 44, "oxygens_on_one_Si": 8, "O_O_bonds": 0}, "structure_from_the_learned_potentials": {"cell_angstrom": [10.5, 10.5, 30.0], "elements": "O O O Si O O O Si Si Si O O O O Si O O O O O O O O O O Si Si O O O Si Si O Si O O Si O O O Si Si Si O Si O O Si O O O O O O O O Si O Si O O Si Si O Si O Si Si O Si O O O Hf O O Hf O O Hf O O O Hf O O Hf Hf Hf O O Hf Hf O O O Hf Hf O O O O O O O Hf O Hf Hf Hf O O O O O O O Hf O O Hf O O Hf O Hf O O O Hf Hf O Hf O O O O O O O O Hf Hf O O O O O U O O Ti Ti O O O O U O O O Ti O Ti O O U U O O O O", "tags": "1001110110101101100000101001101011100010000010100111001000101100001101112212211111121222211122112122221221111212122211112211211111112121122221211111111111111111111111111111", "positions_angstrom": [[8.032, 0.546, 13.883], [8.244, 7.063, 5.252], [1.873, 1.411, 7.071], [3.45, 4.052, 12.394], [0.696, 7.108, 12.013], [2.348, 6.117, 10.186], [1.326, 9.439, 7.34], [7.353, 6.076, 10.981], [9.812, 2.77, 9.679], [7.905, 9.722, 8.547], [6.429, 9.686, 12.412], [9.821, 8.393, 6.53], [8.713, 6.734, 11.526], [2.288, 2.91, 12.684], [4.308, 3.884, 6.46], [9.528, 8.904, 12.956], [6.026, 2.979, 9.812], [9.495, 9.501, 8.877], [7.973, 9.884, 5.336], [5.726, 4.216, 5.737], [7.394, 2.097, 5.604], [3.8, 10.243, 7.565], [10.222, 3.797, 12.857], [7.485, 3.846, 7.653], [7.368, 5.885, 9.374], [7.238, 3.66, 6.04], [0.405, 1.994, 6.82], [0.586, 2.598, 10.655], [9.571, 6.477, 13.974], [1.698, 5.361, 7.807], [6.183, 8.906, 11.031], [2.68, 9.256, 8.188], [3.858, 3.86, 10.81], [3.274, 9.397, 11.094], [8.454, 2.278, 10.45], [7.784, 0.582, 7.666], [1.443, 4.853, 6.276], [3.001, 4.612, 5.766], [4.698, 4.176, 13.423], [8.394, 4.509, 5.262], [8.338, 4.94, 8.511], [3.43, 1.327, 7.461], [1.965, 6.646, 8.746], [0.536, 7.417, 8.803], [9.737, 7.345, 12.604], [4.382, 4.26, 8.064], [9.49, 4.34, 9.46], [0.031, 8.687, 7.933], [7.431, 8.528, 7.509], [2.346, 9.614, 9.768], [0.134, 1.242, 12.869], [4.749, 9.338, 10.453], [0.649, 3.451, 6.184], [0.347, 5.81, 5.473], [7.185, 9.562, 9.947], [4.195, 2.248, 6.373], [9.213, 5.822, 5.788], [9.158, 5.789, 7.415], [7.074, 2.952, 11.044], [9.852, 1.128, 5.94], [7.204, 4.535, 11.577], [0.732, 2.623, 12.279], [8.248, 0.815, 6.112], [3.086, 7.684, 8.127], [8.273, 8.459, 6.093], [10.147, 2.132, 8.216], [2.19, 6.658, 11.694], [4.487, 3.296, 9.42], [3.798, 1.894, 8.933], [6.567, 0.625, 13.171], [3.096, 7.968, 11.852], [4.865, 6.11, 20.666], [9.166, 1.019, 22.472], [5.243, 9.856, 23.173], [1.819, 6.227, 17.664], [3.969, 2.713, 24.371], [5.442, 6.176, 22.861], [7.435, 4.616, 15.122], [9.57, 7.811, 22.046], [6.111, 3.014, 18.81], [4.196, 3.158, 15.818], [2.719, 8.436, 19.896], [10.364, 2.419, 20.72], [2.862, 7.738, 24.117], [0.357, 4.161, 18.871], [1.074, 4.389, 22.678], [5.336, 2.643, 22.83], [7.796, 0.976, 24.009], [0.404, 6.385, 22.66], [9.736, 0.015, 15.81], [2.003, 5.895, 20.597], [1.207, 2.121, 19.3], [2.622, 4.392, 23.98], [3.423, 9.693, 24.566], [8.88, 3.807, 22.169], [7.236, 6.94, 21.791], [0.004, 2.587, 22.937], [5.374, 4.733, 15.272], [6.041, 8.124, 23.662], [6.891, 5.964, 24.358], [3.828, 4.296, 22.335], [6.356, 4.362, 22.454], [7.799, 5.452, 19.351], [8.756, 9.497, 23.971], [1.168, 8.334, 23.208], [1.218, 0.275, 16.565], [7.549, 2.029, 19.941], [4.622, 7.994, 20.167], [9.055, 3.842, 20.132], [8.017, 7.598, 23.532], [5.404, 9.652, 21.052], [9.165, 2.646, 24.49], [3.078, 0.546, 15.727], [1.491, 2.722, 24.543], [1.592, 6.147, 24.422], [1.146, 0.73, 23.002], [8.503, 9.489, 20.794], [8.476, 7.374, 20.227], [8.208, 3.382, 17.999], [9.891, 5.71, 20.724], [10.253, 9.826, 22.409], [3.896, 7.766, 22.459], [1.959, 0.364, 18.53], [3.553, 4.454, 20.403], [6.18, 0.033, 24.748], [7.724, 5.398, 17.29], [5.171, 3.2, 20.482], [7.536, 10.362, 18.117], [1.54, 8.875, 17.163], [7.052, 0.038, 20.189], [4.913, 1.287, 16.104], [5.219, 1.459, 18.091], [7.928, 4.29, 23.856], [10.484, 7.713, 19.306], [6.459, 0.915, 22.444], [6.632, 8.288, 19.433], [8.28, 7.443, 17.782], [6.69, 2.728, 24.339], [9.321, 6.022, 23.868], [3.846, 0.917, 22.495], [4.047, 6.004, 24.38], [3.079, 7.598, 16.733], [2.721, 1.112, 24.141], [10.077, 1.118, 18.057], [9.616, 2.729, 15.49], [6.378, 6.731, 16.219], [6.572, 1.952, 12.206], [0.586, 10.126, 20.601], [2.356, 4.244, 16.704], [5.601, 9.724, 16.341], [5.915, 4.432, 17.339], [2.989, 9.971, 14.136], [1.294, 9.209, 19.265], [2.516, 2.773, 20.491], [1.562, 2.383, 17.091], [2.666, 5.462, 12.623], [3.084, 10.425, 12.316], [8.565, 1.498, 16.942], [3.404, 4.107, 18.313], [4.518, 7.91, 18.039], [1.215, 10.001, 14.489], [0.788, 5.987, 19.318], [5.274, 0.726, 14.151], [9.798, 10.464, 13.847], [6.937, 1.886, 16.03], [3.733, 5.801, 15.891], [6.718, 8.5, 17.239], [9.59, 4.553, 14.682], [6.261, 7.276, 11.239], [1.326, 4.482, 15.126], [3.399, 8.416, 14.904], [9.583, 5.332, 16.499]]}, "structure_after_r2SCAN": {"cell_angstrom": [10.5, 10.5, 30.0], "elements": "O O O Si O O O Si Si Si O O O O Si O O O O O O O O O O Si Si O O O Si Si O Si O O Si O O O Si Si Si O Si O O Si O O O O O O O O Si O Si O O Si Si O Si O Si Si O Si O O O Hf O O Hf O O Hf O O O Hf O O Hf Hf Hf O O Hf Hf O O O Hf Hf O O O O O O O Hf O Hf Hf Hf O O O O O O O Hf O O Hf O O Hf O Hf O O O Hf Hf O Hf O O O O O O O O Hf Hf O O O O O U O O Ti Ti O O O O U O O O Ti O Ti O O U U O O O O", "tags": "1001110110101101100000101001101011100010000010100111001000101100001101112212211111121222211122112122221221111212122211112211211111112121122221211111111111111111111111111111", "positions_angstrom": [[8.105, 0.506, 13.661], [8.244, 7.063, 5.252], [1.873, 1.411, 7.071], [3.488, 3.992, 12.359], [0.632, 6.828, 12.02], [2.411, 6.172, 10.193], [1.326, 9.439, 7.34], [7.301, 5.966, 10.991], [9.815, 2.755, 9.67], [7.905, 9.722, 8.547], [6.405, 9.566, 12.377], [9.821, 8.393, 6.53], [8.646, 6.538, 11.631], [2.316, 2.87, 12.624], [4.308, 3.884, 6.46], [9.5, 8.708, 12.917], [6.045, 2.918, 9.706], [9.495, 9.501, 8.877], [7.973, 9.884, 5.336], [5.726, 4.216, 5.737], [7.394, 2.097, 5.604], [3.8, 10.243, 7.565], [10.233, 3.625, 12.863], [7.485, 3.846, 7.653], [7.367, 5.87, 9.38], [7.238, 3.66, 6.04], [0.405, 1.994, 6.82], [0.595, 2.544, 10.631], [9.593, 6.292, 14.062], [1.698, 5.361, 7.807], [6.156, 8.792, 10.995], [2.68, 9.256, 8.188], [3.909, 3.861, 10.781], [3.236, 9.387, 11.1], [8.465, 2.226, 10.419], [7.784, 0.582, 7.666], [1.443, 4.853, 6.276], [3.001, 4.612, 5.766], [4.73, 4.034, 13.391], [8.394, 4.509, 5.262], [8.338, 4.94, 8.511], [3.43, 1.327, 7.461], [1.965, 6.646, 8.746], [0.536, 7.417, 8.803], [9.709, 7.128, 12.667], [4.382, 4.26, 8.064], [9.48, 4.327, 9.472], [0.031, 8.687, 7.933], [7.431, 8.528, 7.509], [2.328, 9.622, 9.771], [0.287, 1.074, 12.822], [4.685, 9.139, 10.455], [0.649, 3.451, 6.184], [0.347, 5.81, 5.473], [7.137, 9.501, 9.921], [4.195, 2.248, 6.373], [9.213, 5.822, 5.788], [9.158, 5.789, 7.415], [7.054, 2.863, 10.958], [9.852, 1.128, 5.94], [7.123, 4.421, 11.535], [0.782, 2.499, 12.243], [8.248, 0.815, 6.112], [3.086, 7.684, 8.127], [8.273, 8.459, 6.093], [10.147, 2.132, 8.216], [2.171, 6.603, 11.722], [4.506, 3.282, 9.39], [3.798, 1.894, 8.933], [6.598, 0.536, 13.044], [2.867, 8.045, 11.993], [4.716, 5.76, 20.557], [9.048, 0.667, 22.394], [5.124, 9.503, 23.095], [1.772, 5.834, 17.641], [3.85, 2.361, 24.292], [5.323, 5.824, 22.782], [7.47, 4.415, 15.083], [9.455, 7.468, 21.963], [6.023, 2.765, 18.78], [4.146, 2.874, 15.736], [2.532, 8.038, 19.841], [10.274, 2.058, 20.696], [2.744, 7.386, 24.039], [0.305, 3.761, 18.834], [0.956, 4.037, 22.599], [5.217, 2.291, 22.752], [7.678, 0.624, 23.93], [0.286, 6.033, 22.582], [9.702, -0.198, 15.659], [1.882, 5.502, 20.538], [1.1, 1.609, 19.299], [2.504, 4.04, 23.902], [3.304, 9.341, 24.487], [8.774, 3.46, 22.1], [7.115, 6.582, 21.711], [-0.115, 2.235, 22.859], [5.365, 4.508, 15.255], [5.923, 7.772, 23.584], [6.772, 5.611, 24.28], [3.71, 3.944, 22.257], [6.238, 4.009, 22.375], [7.665, 5.019, 19.296], [8.638, 9.145, 23.893], [1.049, 7.982, 23.129], [1.195, -0.072, 16.463], [7.474, 1.782, 19.926], [4.445, 7.655, 20.141], [8.982, 3.462, 20.086], [7.899, 7.246, 23.454], [5.314, 9.3, 20.948], [9.046, 2.294, 24.412], [3.067, 0.14, 15.604], [1.373, 2.37, 24.464], [1.474, 5.795, 24.343], [1.028, 0.378, 22.924], [8.353, 9.119, 20.701], [8.358, 6.996, 20.15], [8.163, 3.01, 17.91], [9.764, 5.361, 20.646], [10.135, 9.474, 22.331], [3.777, 7.414, 22.381], [1.908, -0.071, 18.416], [3.43, 4.075, 20.343], [6.061, -0.319, 24.67], [7.689, 5.119, 17.252], [5.054, 2.8, 20.451], [7.403, 10.028, 18.157], [1.37, 8.507, 17.055], [6.972, -0.178, 20.245], [4.876, 0.98, 15.975], [5.247, 1.206, 17.958], [7.81, 3.937, 23.778], [10.374, 7.345, 19.25], [6.341, 0.562, 22.366], [6.453, 7.777, 19.347], [8.186, 7.104, 17.782], [6.571, 2.376, 24.26], [9.202, 5.67, 23.79], [3.727, 0.564, 22.416], [3.929, 5.652, 24.301], [2.936, 7.266, 16.657], [2.603, 0.76, 24.063], [9.993, 0.756, 17.954], [9.57, 2.472, 15.48], [6.265, 6.428, 16.216], [6.516, 1.823, 12.055], [0.456, 9.893, 20.46], [2.377, 3.87, 16.709], [5.712, 9.454, 16.118], [5.914, 4.103, 17.232], [2.876, 9.563, 14.006], [1.13, 8.83, 19.178], [2.434, 2.371, 20.362], [1.588, 2.002, 17.098], [2.782, 5.441, 12.617], [3.153, 10.418, 12.329], [8.478, 1.177, 16.875], [3.536, 3.771, 18.26], [4.361, 7.766, 17.938], [1.148, 9.632, 14.389], [0.678, 5.59, 19.257], [5.378, 0.684, 14.078], [9.8, 10.309, 13.719], [6.936, 1.628, 15.922], [3.663, 5.46, 15.901], [6.53, 8.199, 17.299], [9.599, 4.314, 14.698], [6.226, 7.174, 11.244], [1.298, 4.134, 15.139], [3.325, 8.03, 14.85], [9.59, 5.032, 16.534]]}, "run_times": ["melt and quench of 2 cells with the learned potential PET-MAD, 64 runs (172 atoms): 2,239 to 7,518 s each on 4 vCPUs (AMD EPYC, Intel Xeon).", "r²SCAN relaxation, 127 runs (172 atoms): 419 to 7,161 s each on 16 vCPUs (AMD EPYC, Intel Xeon).", "HSE06 single point, 3 runs (172 atoms): 728 to 854 s each on 16 vCPUs (AMD EPYC)."]}